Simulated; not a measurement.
{"formula": "AgNiF3", "space_group": "Cmcm", "property": "relaxed structure and formation energy", "method": {"name": "r²SCAN+U (U = 2.4 eV on Ni)", "program": "dft", "known_error": "On oxides and halides with a U in our tests, it missed measured formation enthalpies by 0.03 eV per atom and volumes by 1% on average. Its competing phases and elements may have used any of our builds. Put on one zero, their energies agreed within 0.13 meV per atom in nine of ten, but about one magnetic run in fifty ended in another state."}, "notes": ["A learned potential took the relaxation's first steps, and DFT finished it. No distortion of lower symmetry was looked for, except any that an order of spins or orbitals brings, so the crystal may be unstable against one.", "The hull is built from a list of measured and predicted phases of these elements, in the same method. Most of those were relaxed by a learned potential and then loosely by DFT, which in a few left the potential's cell as it was.", "The energies of the metals with a U, and of O₂, F₂ and Cl₂, each have a shift that is fitted to measured formation enthalpies.", "In our tests on fluorides of Cr and Co, the method favoured the metal's higher valence by about 0.2 eV per metal atom, which bears on the energy above the hull.", "A label such as F1 counts that element's sites, in the structure's order.", "The formation energy is relative to fcc Ag, Ni's fitted energy and F₂'s fitted energy.", "The relaxed crystal is itself among the listed phases, one from the Materials Project.", "In our tests on five chlorides and bromides, the gap in r²SCAN with a U was up to 1.5 eV too narrow. We have tested no fluoride, whose gap may be several eV too narrow.", "r²SCAN+U can choose the wrong magnetic order, or give one to a crystal that really has none."], "values": {"formation_energy_eV_per_atom": -1.86, "energy_above_hull_meV_per_atom": 7, "band_gap_eV": 2.31, "gap_is_direct": false, "least_direct_gap_eV": 2.5, "density_g_per_cm3": 6.15, "volume_Å3_per_atom": 12.07, "magnetic_order": "antiferromagnetic", "kind_of_order_is_decided_in_this_method": true, "net_moment_μB_per_formula_unit": 0.0, "dimensions_of_bonding": 3, "is_polar": false, "nearest_neighbours_Å": {"Ni–F": 1.98, "Ag–F": 2.52}, "neighbours": {"Ag": "8 F (2 at 2.52 and 6 at 2.57 Å) and 2 Ag at 3.01 Å", "Ni": "6 F (2 at 1.98 and 4 at 2.03 Å) [NiF₆ octahedron, angles 84 to 96°]", "F1": "2 Ni at 1.98 Å (146° apart) and 2 Ag at 2.52 Å", "F2": "2 Ni at 2.03 Å (96° apart) and 3 Ag at 2.57 Å"}, "shortest_distances_of_other_pairs_Å": {"Ni–Ni": 3.01, "Ag–Ni": 3.29}, "lowest_mixture_of_other_formulas": [{"formula": "Ag2NiF4", "space_group": "Pbam", "share_of_atoms": 0.7, "formation_energy_eV_per_atom": -1.667, "structure_is_from": "Alexandria"}, {"formula": "NiF2", "space_group": "P4_2/mnm", "share_of_atoms": 0.3, "formation_energy_eV_per_atom": -2.309, "structure_is_from": "the Materials Project"}], "energy_above_that_mixture_meV_per_atom": -1}, "structure": {"cell": {"a": 3.009, "b": 10.575, "c": 7.586}, "sites": [["Ag", "4c", 0, 0.2548, 0.25], ["Ni", "4a", 0, 0, 0], ["F", "4c", 0, 0.9455, 0.25], ["F", "8f", 0, 0.3755, 0.5436]], "relaxed_in": "r²SCAN+U (U = 2.4 eV on Ni)", "before_relaxation": {"source": "a calculated one from the Materials Project", "space_group": "Cmcm", "cell": {"a": 3.049, "b": 10.929, "c": 7.634}, "sites": [["Ag", "4c", 0, 0.2545, 0.25], ["Ni", "4a", 0, 0, 0], ["F", "4c", 0, 0.9393, 0.25], ["F", "8f", 0, 0.3797, 0.548]]}}, "notes_on_the_results": {"notes": ["Through its 8 F, Ag shares faces with 2 Ag, edges with 4 Ag and 6 Ni, and corners with 4 Ni. Through its 6 F, Ni shares edges with 6 Ag and 2 Ni, and corners with 4 Ag and 2 Ni (Ni–F–Ni 146°).", "The crystal lies 7 meV per atom above another structure of this formula, one from our own calculations in space group Pnma. That structure has a formation energy of −1.867 eV per atom and 12.2 Å³ per atom, and is listed with 20 atoms in its primitive cell. On its own mesh of k-points, that structure's gap is 2.4 eV in r²SCAN+U (a full calculation may find another magnetic order, and a gap that differs by about 1 eV).", "Occupations of the d shells' natural orbitals, out of 1 for each spin, with U = 2.4 eV on Ni: Ni, majority 1.00 × 5 and minority 1.00 × 3, 0.11, 0.10.", "The band gap is indirect, from the zone-boundary point k = (0.5, 0.5, 0) to Γ. The least direct gap lies at Γ. Here k is in the reciprocal axes of the conventional cell."]}, "run_times": {"relaxation_and_ground_state": ["r²SCAN+U single point, 12 runs: from 6 s (10 atoms, 96 k-points, light settings) to 28 s (20 atoms, 48 k-points, spin-polarised, light settings) on 4 vCPUs, summing to 3.1 min.", "r²SCAN+U single point, 2 runs (40 atoms, 36 k-points, spin-polarised, light settings): 10 to 16 s each on 16 vCPUs (AMD EPYC).", "r²SCAN+U relaxation, 3 runs (10 atoms, spin-polarised): from 9 s (320 k-points, 2 steps) to 18 s (320 k-points, 5 steps) on 16 vCPUs (AMD EPYC), summing to 40 s.", "r²SCAN+U single point with band energies, 2 runs (10 atoms, 320 k-points, spin-polarised): 11 s (bands at 27 k-points) and 13 s (bands at 139 k-points) on 16 vCPUs (AMD EPYC).", "Together these used 36 vCPU-minutes."]}}